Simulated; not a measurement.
{"fragment": "CCN", "formula": "C2N", "face": "Ir(211)", "about": "Part of a survey of atoms and small clusters of C, B, Si and P, some with N or O, which a precursor or co-reactant might leave in the thermal atomic layer deposition of Ir on itself. The slab was cut from the crystal at rev-vdW-DF2's lattice (a = 3.859 Å), and is 8.5 Å thick, with its lowest 50% of atoms held. It has (111) terraces three atoms wide, between (100) steps. In rev-vdW-DF2's tests of this slab with Cl, CO and an adatom, a finer k-mesh than the energies' moved an energy of adsorption by up to 0.008 eV (0.4%), a wider cell (where the site was the same) by 0.009 eV (0.5%), and more held layers by 0.02 eV (1.2%), where the percentages are of those energies' mean size.", "method": "Plane-wave PAW DFT. rev-vdW-DF2 made the structures and vibrations, from starts that learned potentials proposed, and r²SCAN+rVV10, optB88-vdW and RPBE are single points on those structures. optB88-vdW is close kin to rev-vdW-DF2, so their agreement shows little, and RPBE has no dispersion, so it binds large fragments too weakly. A star marks what is adsorbed. Each fragment is alone in its cell on a clean face, where a film that grows is crowded and rough. Energies are electronic, with no zero-point energy unless they say so. The slab is Ir72, with its lowest 36 atoms held, in a cell of 1.09 nm² by 25 Å, with a dipole correction. Its k-mesh is 2×2 shifted for structures and 3×3 shifted for energies, which are extrapolated from a Gaussian smearing of 0.2 eV. Each energy had a search for lower electronic states. rev-vdW-DF2's also tested for a magnet, and the other methods have spin only where it found one. Free molecules and solids were relaxed in rev-vdW-DF2 too, in cells and meshes of their own, and each method has one cutoff for them and the slab. Atoms count as bonded within 1.22 times the sum of their covalent radii plus 0.1 Å, and hollows of different stacking aren't told apart. Wavenumbers are with the slab held still, so by the reduced mass the stretch of a bond to one of its atoms is too low, by up to about half where that atom is much the lighter.", "search": "The learned potential PET-MAD relaxed 112 starts, which were made by docking it at random sites. It then tried 64 changes to the lowest. Another learned potential relaxed 144 more starts. DFT relaxed 5 of the proposed structures.", "known_errors": ["Against 9 binding energies of H, O and small molecules on Ru, Rh and Ir, derived from measurements, the mean absolute error was 0.33 eV (29% of the mean size) in rev-vdW-DF2, 0.49 (43%) in r²SCAN+rVV10, 0.33 (29%) in optB88-vdW and 0.29 (25%) in RPBE. In rev-vdW-DF2, all of them were too strong. RPBE's error is mostly that of NH₃ and two alkanes, which it binds too weakly or not at all. In rev-vdW-DF2, 7 differences between them of over 0.2 eV (0.61 on average) were 25% off, and 100% had the right sign. So rev-vdW-DF2 missed our pass mark (0.2 eV and 25%, with differences under 50% off and 85% right in sign). Trends between faces are barely tested. No measured case had a halogen, a precursor or a large ligand, or was on Mo or a compound.", "No measured case had B, Si, P, a bare cluster or a C–C scission, and the error in an energy of formation grows with each atom.", "A random 75 early fragments were searched again, about three times as hard and from another seed. In rev-vdW-DF2 that found a state over 0.1 eV lower (3% of a mean formation energy) in 6 of them, by at most 0.8 eV. The larger ones among them had had about 50 to 65 starts on PET-MAD, where later ones have 112."], "formation_energy_eV": {"reaction": "2 CH4(g) + NH3(g) → CCN* + 5.5 H2(g)", "rev-vdW-DF2": 3.45, "r²SCAN+rVV10": 3.74, "optB88-vdW": 3.46, "RPBE": 4.38, "range": "0.93 eV, 25% of their mean size (0.29 eV without RPBE)", "signs": "agree"}, "in_rev-vdW-DF2": {"bonded": "C to 3 Ir; N to 1 Ir", "bonds_to_the_slab_Å": {"C1–Ir(s)": [2.02, 2.02, 2.13], "N3–Ir(s)": [2.07]}, "own_bonds_Å": {"C1–C2": 1.37, "C2–N3": 1.21}, "bader_charge_e": -0.65, "bader_charges_e": {"C1": -0.27, "C2": 0.71, "N3": -1.09}, "work_function_eV": {"clean": 5.53, "with_it": 5.6}, "d_band_centre_of_the_bonded_atoms_when_clean_eV": -2.17, "largest_move_of_a_slab_atom_Å": 0.13, "wavenumbers_cm-1": "131 278 298 365 414 455 550 1131 1850", "poses_and_their_eV_above_it_on_the_structures_mesh": [["C to 3 Ir; N to 1 Ir", 0.0], ["C to 3 Ir; C to 2 Ir; N to 1 Ir", 0.14], ["C to 2 Ir; N to 1 Ir", 0.17], ["C to 3 Ir", 0.2], ["C to 4 Ir", 0.26]], "structure_Å": "C1 0.00 0.00 0.36; C2 -0.72 -0.88 1.13; N3 -1.40 -1.72 1.67; Ir(s) -0.76 -0.93 -1.40; Ir(s) -0.43 1.72 -0.61; Ir(s) 1.77 -0.07 -0.61; Ir(s) -2.23 -2.73 0.08"}, "run_times": ["a search for a fragment's poses with the learned potential PET-MAD (75 atoms): 337 s on 16 vCPUs (AMD EPYC).", "relaxations with a learned potential, and not DFT (75 atoms): 31 s on one shared H100.", "rev-vdW-DF2 relaxation of a slab, 6 runs (72 to 75 atoms): 37 to 140 s each on 16 vCPUs (AMD EPYC, Intel Xeon).", "rev-vdW-DF2 single point on a slab, with a search for lower electronic states, 3 runs (72 to 75 atoms): 23 to 345 s each on 16 vCPUs (AMD EPYC).", "r²SCAN+rVV10 single point on a slab, with a search for lower electronic states, 2 runs (72 to 75 atoms): 120 to 590 s each on 16 vCPUs (AMD EPYC, Intel Xeon).", "optB88-vdW single point on a slab, with a search for lower electronic states, 2 runs (72 to 75 atoms): 48 to 63 s each on 16 vCPUs (AMD EPYC).", "RPBE single point on a slab, with a search for lower electronic states, 2 runs (72 to 75 atoms): 37 to 139 s each on 16 vCPUs (AMD EPYC, Intel Xeon).", "rev-vdW-DF2 force constants of an adsorbate by finite differences in the DFT code (75 atoms): 1,171 s on 16 vCPUs (Intel Xeon)."]}